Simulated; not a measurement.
{"film": "amorphous InGaZnO₄", "defect": "one H in an oxygen vacancy", "series": "Single H atoms in oxygen vacancies in amorphous InGaZnO₄, from site to site", "method": "Plane-wave PAW DFT in our DFT code, at the one k-point (¼, ¼, ¼) and at the film's own fixed lattice. r²SCAN found the structures, with the middle of a smooth cutoff at 330 eV in the searches and then at 540 eV. HSE06, DD-PBE0 and HISS are single points at those structures, at 510 eV. DD-PBE0 has 1/ε∞ = 0.276 of exact exchange, by the film's calculated ε∞, and HISS is a double range-separated hybrid. An even number of electrons was relaxed without spin, and then tested for a lower magnetic state in r²SCAN, but in the hybrids only at saddles with a narrow gap. \"HSE06, relaxed\" is no single point, but has each structure converged again in HSE06. At each charge DFT relaxed starting structures about the site, and for a full shell that stayed there a learned potential proposed more. The lowest form at the site was taken, which needn't be the lowest in the cell. Where hops were searched, it then settled, step by step, into any lower minimum that it reaches with its electrons kept, either over less than 0.2 eV or, if that minimum is no hop away, by a way no higher than its lowest hop. Values are for the settled form unless they say otherwise. Only forms with the H on metal were searched, and a hydroxyl beside trapped electrons may lie lower. Further electrons count as the defect's if a metal within 4.2 Å of the H has a good share of them, so their trap may be a new bond beside it. Some starts at −1 moved metals or an O by 1 to 3 Å to make room for one, and how fast such a form arises is unknown. The learned potential followed up only the first round of those starts, and only where that gave a new or lower form. A formation energy has the Fermi level at the conduction edge, counts O from ½O₂ and H from ½H₂ at rest, and has Kumagai and Oba's correction for a charge's images. A level (q/q′) is the Fermi level at which those charges tie. Levels are counted from the same method's conduction edge in the perfect cell, with its atoms at rest, so a negative one is in the gap and a positive one in the band. That edge is at Γ, from a 2×2×2 mesh. Electrons that spread over more than a quarter of the atoms are the band's, and give no value. Atoms' shares and charges, lengths and harmonic wavenumbers are r²SCAN's. A free energy adds the ideal gas and three modes for each atom that comes or goes, and no other change in the film's vibrations or edges. To see whether the glass itself had relaxed, each full shell's form was undone, with any missing O put back in the best of up to 25 holes. A form one hop away wasn't, and may include such a gain. It's the end of one of the lowest few hops, and others may end lower. In, Ga and Zn count as bonded to O within 2.65, 2.35 and 2.5 Å, and to H within 2.45, 2.2 and 2.25. A bond to O is broken or made if it passes that by 0.15 Å on both sides. Coordinates are in Å from the O, the vacant site, the H or the middle of two H.", "film's_making": "The film is modelled by 8 cubic, periodic and stoichiometric cells of 168 atoms, with no surface and no hydrogen of their own. A learned potential cooled each from a melt, at 10 K/ps from 1,900 to 700 K, at no pressure. r²SCAN relaxed the cells to zero pressure, though a cube keeps a shear stress of about 1 GPa, and aged them: it put a vacancy (neutral, and +2) or a proton at each O, or a hydride beside each metal atom, relaxed, undid that and relaxed again, and kept any form that was over 0.04 eV lower with no O–O or metal–metal bond. A wider search can still find lower ones. A sputtered or ALD film isn't made so, and its structure may differ.", "known_errors": "At 34 sites r²SCAN's search was repeated with twice the effort and another seed. Of their 60 forms, 49 kept their energy within 0.05 eV. Seven came out lower, by up to 0.4 eV (about 30% of r²SCAN's gap), and four higher, by up to 0.75. Forms in five compositions were relaxed again in cells eight times as large, in r²SCAN at the lower cutoff and with no new search. Some bare vacancies then gave their electrons to the band, and fell by 0.4 to 1.5 eV (30% of r²SCAN's gap or more), so the small cell can hold forms that a film wouldn't. They were all three neutral ones whose filled level lay within 0.3 eV of the conduction edge, three of 13 from there to 0.7, and seven of nine at +1 within 0.6, but none of 13 deeper forms. With electrons kept at the defect, 39 levels moved by 0.05 eV (root mean square; 4% of that gap), and 81 formation energies by 0.06, but 20 others, in which more than five atoms move over 0.5 Å, by 0.18 (15%). At the same structures, 16 r²SCAN levels differed in VASP by 0.04 eV, and 40 formation energies by 0.07 (root mean squares; 3 and 5% of the gap). From each method's conduction edge, 29 levels lay on average 0.57 eV higher in r²SCAN than in the RPA with G₀W₀'s edge, and 0.40 higher in HSE06 (19 and 14% of G₀W₀'s gap). DD-PBE0's and HISS's differed from the RPA's by 2 and 5% of it (root mean squares), though their gaps are 17% wider. Those tests were made before starts that rearrange the film were added at −1. With about twice the starts, that form's energy then stayed within 0.05 eV at 11 of 16 sites, fell at two, by up to 0.7 eV (about half of r²SCAN's gap), and rose at three, by up to 0.5. In cells eight times as large, 20 forms with two electrons trapped beside one H were relaxed again too. Five of the nine whose filled level lay over r²SCAN's conduction edge or within 0.3 eV of it gave them to the band, but none of 11 deeper ones. With their electrons kept, their levels moved by 0.05 eV (root mean square; 3% of r²SCAN's gap). ", "lab_check": "We found no measured thermodynamic level or formation energy of this defect in an amorphous film, so those and their trends with composition are unchecked. In crystalline ZnO, r²SCAN makes H on an O site a shallow donor, as is observed. Five of hydrogen's harmonic wavenumbers in crystalline ZnO and In₂O₃ were 5.3% from measured ones in r²SCAN (root mean square, with the stretches' anharmonicity taken out), which just misses our bar of 5%. This defect's two were 8% low and 5% high. HSE06's gap of amorphous InGaZnO₄ is 21% under measured ones, and DD-PBE0's and HISS's are 8 to 9% over.", "cell": {"atoms": "In24 Ga24 Zn24 O96", "side_Å": 12.75, "film's_density_g/cm³": 5.84}, "site": "cell 6, site 161 (InGa3), an O that was chosen at random, apart from its cell's others", "that_O_in_the_perfect_film": {"its_metals_(and_how_many_O_each_has)": "Ga at 1.89 Å (4 O), Ga at 1.97 Å (5 O), Ga at 2.22 Å (6 O), In at 2.36 Å (6 O)", "Bader_charge_e": -1.31, "electron's_potential_energy_over_the_mean_at_O_eV": -0.39, "atoms_within_3.5_Å_xyz": "O 0.00 0.00 0.00; Ga -1.61 1.00 0.02; Ga -0.04 -1.52 1.25; Ga 0.65 -1.33 -1.66; In 2.14 0.96 0.25; O 2.32 -0.85 -0.84; O 0.23 -2.70 -0.33; O -2.89 -0.32 -0.38; O -1.82 1.62 1.72; O -0.34 -0.43 2.95; O -1.16 -1.14 -2.63; O 1.06 2.26 2.00; O 1.63 2.63 -0.95; O -1.73 -2.28 1.54; O 1.21 0.06 -3.12; O -2.25 2.32 -1.11"}, "cell's_gap_eV": {"r²SCAN": 1.39, "HSE06": 2.47, "DD-PBE0": 3.43, "HISS": 3.43, "HSE06, relaxed": 2.52}, "calculated_static_permittivity_in_the_correction": 13.1, "charges": [{"charge": "+1", "starting_structures": "24", "hydrogen_is": "H on metal", "hydrogen": [{"nearest_O_Å": 2.746, "its_metals": "Ga at 1.58 Å (3 O)", "Bader_charge_e": -0.44}], "from_the_chosen_site_Å": 0.85, "film's_change": {"furthest_move": "Ga by 0.47 Å"}, "atoms_within_3.5_Å_xyz": "H 0.00 0.00 0.00; Ga -1.45 0.46 0.40; Ga 0.85 -2.06 -1.30; In 2.46 0.36 0.74; O 1.87 1.94 -0.50; O 2.35 -1.47 -0.28; O -2.63 -1.00 0.09; O -1.61 0.91 2.17; O -2.24 1.80 -0.60; O -0.95 -1.81 -2.20; O 0.16 -3.04 0.17; O 1.28 1.52 2.39; O 1.42 -0.68 -2.70; Ga 0.08 -2.60 1.96; In 1.80 1.46 -2.50; Ga -2.67 -1.47 -1.68; O -0.11 -1.22 3.28", "H's_wavenumbers_cm⁻¹": [1822, 678, 578], "formation_energy_eV": {"r²SCAN": 3.33, "HSE06": 3.31, "DD-PBE0": 3.72, "HISS": 3.77, "HSE06, relaxed": 3.33}, "of_which_the_images'_correction_in_r²SCAN_eV": 0.1, "to_add_for_a_free_energy_eV": {"for its O, against 0.2 bar of O₂": {"100 °C": -0.39}, "for its H, against 0.05 bar of H₂": {"100 °C": 0.3, "250 °C": 0.42}, "note": "Those two gases can't be in equilibrium together. In H₂, water sets a far lower potential for O, which wasn't calculated."}}, {"charge": "0", "starting_structures": "9, of which 5 gave electrons to the conduction band and 1 trapped their charge elsewhere in the film", "hydrogen_is": "H on metal", "hydrogen": [{"nearest_O_Å": 2.568, "its_metals": "Ga at 1.60 Å (4 O), In at 2.36 Å (4 O)", "Bader_charge_e": -0.47}], "trapped_electrons": {"of_the_highest_filled_level": "Zn with 3 O has 22% (and gains 0.31 e), Ga with 3 O has 22% (and gains 0.40 e)", "closest_of_those_metals": "Zn–Ga at 2.74 Å, against 3.11 in the perfect film"}, "from_the_chosen_site_Å": 0.56, "film's_change": {"furthest_move": "O by 2.35 Å", "move_over_0.5_Å": "3 O and 2 Ga", "bonds_broken": "3 In–O, 1 Ga–O and 2 Zn–O", "bonds_made": "3 Ga–O"}, "trapped_electrons'_Kohn–Sham_level_eV": {"r²SCAN": -0.91, "HSE06": -1.63, "DD-PBE0": -2.53, "HISS": -2.37}, "formation_energy_eV": {"r²SCAN": 5.65, "HSE06": 5.52, "DD-PBE0": 5.57, "HISS": 5.84}}, {"charge": "−1", "starting_structures": "113, of which 73 gave electrons to the conduction band, 4 went to another place or bonding and 7 trapped their charge elsewhere in the film", "hydrogen_is": "H on metal", "hydrogen": [{"nearest_O_Å": 2.548, "its_metals": "Ga at 1.55 Å (3 O)", "Bader_charge_e": -0.43}], "trapped_electrons": {"of_the_highest_filled_level": "Ga with 3 O has 22% (and gains 0.69 e), Ga with 4 O has 16% (and gains 0.55 e)", "closest_of_those_metals": "Ga–Ga at 2.57 Å, against 3.00 in the perfect film"}, "from_the_chosen_site_Å": 1.23, "film's_change": {"furthest_move": "O by 1.20 Å", "move_over_0.5_Å": "1 O, 1 Zn and 1 Ga", "bonds_broken": "2 Ga–O", "bonds_made": "1 Zn–O"}, "atoms_within_3.5_Å_xyz": "H 0.00 0.00 0.00; Ga -1.43 0.20 0.56; O 1.96 1.60 -0.29; Ga 0.87 -2.29 -0.93; In 2.58 0.01 0.94; O -2.32 1.48 -0.46; O -1.57 0.68 2.32; O -2.58 -1.28 0.24; O 1.42 -0.99 -2.44; O 2.61 -1.74 -0.18; O -0.98 -2.16 -2.06; In 1.84 1.15 -2.30; O 1.34 1.21 2.64; Ga 0.39 -3.02 1.49; O -0.11 2.05 -2.79", "H's_wavenumbers_cm⁻¹": [1937, 635, 585], "trapped_electrons'_Kohn–Sham_level_eV": {"r²SCAN": -0.2, "HSE06": -0.81, "DD-PBE0": -1.67, "HISS": -1.4, "HSE06, relaxed": -0.9}, "formation_energy_eV": {"r²SCAN": 5.99, "HSE06": 5.63, "DD-PBE0": 5.26, "HISS": 5.54, "HSE06, relaxed": 5.58}, "of_which_the_images'_correction_in_r²SCAN_eV": 0.1, "to_add_for_a_free_energy_eV": {"for its O, against 0.2 bar of O₂": {"100 °C": -0.39}, "for its H, against 0.05 bar of H₂": {"100 °C": 0.31}, "note": "Those two gases can't be in equilibrium together. In H₂, water sets a far lower potential for O, which wasn't calculated."}}], "level_(+1/−1)_from_the_conduction_edge_eV": {"r²SCAN": 1.33, "HSE06": 1.16, "DD-PBE0": 0.77, "HISS": 0.89, "HSE06, relaxed": 1.13}, "stable_charge_at_the_conduction_edge,_before_any_hop": {"r²SCAN": "+1", "HSE06": "+1", "DD-PBE0": "+1", "HISS": "+1", "HSE06, relaxed": "+1"}, "those_methods_agree_on_it": true, "formation_energy_of_this_site's_vacancy_with_no_H,_before_any_settling_elsewhere,_by_charge_eV": {"+2": {"r²SCAN": 3.74, "HSE06": 3.91, "DD-PBE0": 4.7, "HISS": 4.66, "HSE06, relaxed": 3.93}, "0": {"r²SCAN": 4.62, "HSE06": 4.47, "DD-PBE0": 4.56, "HISS": 4.94, "HSE06, relaxed": 4.45}}, "energy_of_filling_it_from_H₂,_for_each_H,_with_electrons_at_the_conduction_edge_eV": {"from charge 0 to +1": {"r²SCAN": -1.29, "HSE06": -1.16, "DD-PBE0": -0.84, "HISS": -1.17, "HSE06, relaxed": -1.12}, "from charge +2 to +1": {"r²SCAN": -0.41, "HSE06": -0.59, "DD-PBE0": -0.98, "HISS": -0.89, "HSE06, relaxed": -0.6}}, "notes": ["At charge 0, relaxing in HSE06 led to another structure, with a move of 0.7 Å, so that has no value.", "At charge −1, in r²SCAN, the highest filled level lies over the conduction edge or within 0.3 eV of it, so in a larger cell the band may take its electrons.", "At charge −1, a start whose charge was trapped further off, and so doesn't count as this defect's, lay 0.5 eV lower in the search.", "At charge −1, a start in which the vacancy or its H went to another place or bonding lay 0.5 eV lower in the search."], "note_on_the_runs": "A run of rough relaxations has up to four, with the time of all and the steps of the longest.", "run_times": ["rough r²SCAN relaxations of a search, in our DFT code, 12 runs (168 atoms): 72 to 387 s each on 8 vCPUs (AMD EPYC).", "relaxations with a learned potential, and not DFT, 2 runs (168 atoms): 5 to 7 s each on one shared H100.", "rough r²SCAN relaxations of a search, in our DFT code, 45 runs (168 atoms): 53 to 2,471 s each on 4 vCPUs (AMD EPYC, AMD EPYC 9755, Intel Xeon).", "r²SCAN relaxation and single point, in our DFT code, 4 runs (168 atoms): 156 to 837 s each on 8 vCPUs (AMD EPYC, AMD EPYC 9755).", "single points in HSE06, DD-PBE0, HISS, with the search for lower states, in our DFT code, 3 runs (168 atoms): 49 to 143 s each on one H100.", "HSE06 relaxation and single point, in our DFT code, 3 runs (168 atoms): 24 to 63 s each on one H100.", "single points in HSE06, DD-PBE0, HISS, with the search for lower states, in our DFT code, 2 runs (168 atoms): 39 to 56 s each on one H200.", "HSE06 relaxation and single point, in our DFT code, 2 runs (168 atoms): 20 to 25 s each on one H200.", "r²SCAN force constants by finite differences, in our DFT code, 3 runs (168 atoms): 206 to 346 s each on 8 vCPUs (AMD EPYC, AMD EPYC 9755).", "the molecule O₂ in each method, in our DFT code (2 atoms): 231 s on 8 vCPUs (AMD EPYC).", "the molecule H₂ in each method, in our DFT code (2 atoms): 114 s on 8 vCPUs (AMD EPYC).", "r²SCAN relaxation and single point, in our DFT code (168 atoms): 17 s on one H100.", "single points in r²SCAN, HSE06, DD-PBE0, HISS, with the search for lower states, in our DFT code (168 atoms): 146 s on one H100.", "single points in HSE06, with the search for lower states, in our DFT code (168 atoms): 40 s on one H100."]}